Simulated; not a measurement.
{"formula": "FeTeSe", "space_group": "Pmn2_1", "property": "magnetic ground state among collinear orders", "method": {"name": "r²SCAN", "program": "dft", "known_error": "On metals of V to Ni other than oxides and halides in our tests, it told rightly whether a magnet has a net moment or is an antiferromagnet in 82 of 96, made strong magnets' net moments 14% too large on average, and gave moments to 13 of 22 that have no magnetic order. Its competing phases and elements may have used any of our builds. Put on one zero, their energies agreed within 0.13 meV per atom in nine of ten, but about one magnetic run in fifty ended in another state."}, "notes": ["The moments are spins alone, and a site's is that within a sphere whose radius is about 0.4 of its atom's shortest bond.", "The values with spin–orbit coupling rest on a further run, with no atom moved and the spins started along c. All the others leave it out.", "Plain r²SCAN's moments in the antiferromagnetic metals that we tested were about right where the measured ones are large, but 1 to 2 μB too high where those are about 2 μB or less. Plain r²SCAN also gives moments, small or large, to many metals that have no magnetic order.", "Without a U, r²SCAN can turn an insulating sulfide or selenide with moments into a metal, as r²SCAN did GaV₄S₈ in our tests, though most such metals had no gap in HSE06 either."], "caution": "Some of these results are doubtful; see the notes after them.", "values": {"magnetic_order": "antiferromagnetic", "kind_of_order_is_decided_in_this_method": true, "net_moment_μB_per_formula_unit": 0.0, "site_moments_μB": {"Fe": [3.17, -3.17]}, "with_spin_orbit": {"sizes_of_spin_moments_μB": {"Fe": 3.17}}, "without_it_on_the_same_k_points": {"sizes_of_spin_moments_μB": {"Fe": 3.17}}, "list_of_orders": [{"order": "the ground state's order (spins opposed in none of the Fe–Fe pairs at 3.89 Å, all at 4.47 Å, all at 4.76 Å and none at 5.38 Å)", "energy_meV_per_magnetic_atom": -162}, {"order": "spins opposed in none of the Fe–Fe pairs at 3.89 Å, all at 4.47 Å, none at 4.76 Å and none at 5.38 Å", "energy_meV_per_magnetic_atom": -96}, {"order": "spins opposed in none of the Fe–Fe pairs at 3.89 Å, none at 4.47 Å, all at 4.76 Å and none at 5.38 Å", "energy_meV_per_magnetic_atom": -70}, {"order": "spins opposed in all of the Fe–Fe pairs at 3.89 Å, half at 4.47 Å, half at 4.76 Å and none at 5.38 Å", "energy_meV_per_magnetic_atom": -59}, {"order": "parallel spins", "energy_meV_per_magnetic_atom": 0}]}, "structure": {"cell": {"a": 3.887, "b": 6.415, "c": 5.379}, "sites": [["Fe", "2a", 0, 0.2335, 0], ["Te", "2a", 0, 0.6256, 0.1841], ["Se", "2a", 0, 0.8793, 0.7942]], "relaxed_in": "r²SCAN", "starting_structure": "a calculated one from the Open Quantum Materials Database"}, "ground_state": {"method": "r²SCAN", "program": "dft", "energy_above_hull_meV_per_atom": 111}, "notes_on_the_results": {"notes": ["By their coarse meshes of k-points, the list's energies can be several meV off.", "Spins are parallel out to 3.89 Å, and opposed in all of the Fe–Fe pairs at 4.47 Å and in all at 4.76 Å. The spins form alternating (010) layers, 3.0 to 3.4 Å apart.", "This is the lowest state found from 14 collinear starts. The list's distances and energies, per Fe, are from rougher runs with fewer k-points, on one structure close to the final one. With the two compared states relaxed and with the full k-points, this state lies 18.5 meV per Fe below the state without moments. The list leaves out further states, from −56 up."]}}